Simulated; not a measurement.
{"material": "amorphous SiO₂/largely crystalline HfO₂ with an oxide layer of 50% Dy and 50% Mg", "family": "dipole layers between amorphous silica and largely crystalline hafnia", "design": {"dopant": "Mg", "codopant": "Dy", "share": 50}, "added_cations_1e14_per_cm2": {"Dy": 3.63, "Mg": 3.63}, "method": "Learned potentials made this structure. NEP89 quenched the two films, and PET-MAD relaxed them, and then, with every mass set to 25 u, melted the middle of the stack at 5000 K, held it at 3200 K for 4.5 ps, cooled it to 1400 K in 9 ps and then to 100 K, and relaxed it. r²SCAN in our DFT code at 500 eV (PAW, Γ point, dipole correction) then relaxed it for up to 12 steps, towards 0.12 eV/Å. Atoms tagged 0 stayed where the potentials put them, and those tagged 2 moved as one body. The undoped stacks' and crystalline oxides' values were calculated beforehand in our DFT code, with the same PAW files. A threshold shift is the vacuum step of a blank, which is the same stack with a layer of HfO₂, less this stack's. The learned potential is poor for open 4f shells, so it melted Y in place of Dy, and only the DFT relaxation tells the two apart. There Dy is trivalent, with its 4f electrons held in the core, so their levels are left out of the gap.", "check_against_measurements": "This method missed its check: for six elements, differences between mean shifts were 0.32 V off, where 0.25 was allowed and predicting no change gives 0.44. That supports a large change's direction, and not its size. The other quantities are unchecked. Measured with Dy alone, in other stacks: about −0.25 V from a 1 nm cap, of which an unknown share reached the interface (Van Elshocht et al., Journal of Vacuum Science and Technology B 27, 209, 2009).", "limits": "There is no silicon channel, gate metal or fixed charge, and the layer was put at the interface by hand. The potentials have no explicit long-range electrostatics. PET-MAD's energies favour large dipoles more than r²SCAN's do, so it probably exaggerates differences between layers. The slab's free faces can set its gap. The melt's height is fixed by an assumed volume for each oxide, which the added thickness mostly repeats.", "note": "This is one small glass. Its step scatters from glass to glass by 0.6 to 1.2 V, depending on the layer, so only the mean of many is a prediction. A state's shares are as our DFT code divides it among the atoms, and another division would give other shares.", "caution": "Some of these results are doubtful; see the notes after them.", "zero_of_the_shifts": "The blank only adds HfO₂ to HfO₂, which should shift nothing, yet its vacuum step lies 0.26 ± 0.05 V from that of the stack with no layer, for an unknown cause. So the zero of these shifts is unsure by about that much, and those from the blank were mostly more negative than the measured ones.", "threshold_shift_of_all_cells_V": {"mean": -0.388, "standard_error": 0.078, "cells": 128, "mean_from_the_stack_with_no_layer": -0.124}, "r2SCAN": {"vacuum_step_hafnia_less_silica_eV": -0.363, "slab_gap_eV": 4.47, "highest_filled_state_shares": {"O": 0.96, "Si": 0.0, "Hf": 0.04, "Mg": 0.0, "Dy": 0.0}, "lowest_empty_state_shares": {"O": 0.43, "Si": 0.02, "Hf": 0.49, "Mg": 0.03, "Dy": 0.03}, "threshold_shift_V": -1.414, "largest_force_left_eV_per_angstrom": 0.114, "dopants": {"Dy": {"effective_coordination_number": 5.25, "oxygen_bond_angstrom": 2.28, "share_of_its_oxygens_on_Si": 0.53, "share_of_its_oxygens_on_Hf": 0.63}, "Mg": {"effective_coordination_number": 4.56, "oxygen_bond_angstrom": 2.073, "share_of_its_oxygens_on_Si": 0.61, "share_of_its_oxygens_on_Hf": 0.67}}, "Si_O_Si_bridges": 39, "oxygens_on_one_Si": 18, "O_O_bonds": 0}, "structure_from_the_learned_potentials": {"cell_angstrom": [10.5, 10.5, 29.0], "elements": "O O Si O Si Si Si O O O O Si O O O O O O O Si O Si O Si O Si Si O O Si O Si O O O O O Si O O Si O Si Si O O Si O O O O Si Si O O O Si O Si O O O O O O O O Si O Si Si O O O O O Hf O O Hf Hf Hf O O Hf O O O O O Hf O O Hf Hf Hf Hf O O O O O Hf O Hf O O O Hf O O O O O O O Hf Hf Hf Hf Hf O Hf Hf O O O O O O Hf O O Hf O O O Hf O O Hf O O O O Mg O O O O O Dy O O O Mg Dy O Mg Dy Dy Mg", "tags": "101011100100100101101010100100100100001110111010000001001110011101100010112121111111211222211212121111211221211222221111112121111111211112211111111111111111111111", "positions_angstrom": [[3.534, 1.556, 10.112], [4.858, 1.587, 7.695], [4.812, 6.65, 9.574], [4.294, 5.002, 6.773], [4.004, 2.531, 16.751], [3.671, 0.862, 11.601], [1.983, 5.733, 13.077], [9.667, 4.363, 6.178], [8.791, 8.791, 8.321], [1.87, 9.684, 14.534], [9.619, 6.216, 7.841], [8.195, 3.984, 6.798], [5.816, 4.612, 12.151], [8.882, 0.385, 5.226], [7.023, 5.058, 6.442], [1.652, 1.82, 14.854], [2.601, 3.229, 5.962], [2.181, 0.873, 12.214], [8.297, 2.774, 10.757], [2.325, 1.642, 6.063], [7.099, 2.997, 14.707], [7.65, 1.052, 6.072], [1.036, 5.705, 11.683], [9.894, 7.629, 8.577], [9.302, 6.811, 12.726], [5.708, 5.776, 7.03], [1.197, 8.036, 6.302], [4.064, 3.405, 15.354], [0.794, 8.129, 7.899], [0.125, 5.529, 6.747], [5.213, 7.552, 10.855], [8.999, 10.402, 8.327], [2.305, 1.253, 7.666], [3.578, 5.898, 12.774], [0.942, 1.291, 5.32], [7.701, 0.554, 7.624], [5.988, 5.991, 8.618], [3.509, 1.893, 8.572], [7.526, 0.552, 11.873], [8.969, 5.13, 10.882], [4.287, 4.816, 11.767], [0.524, 9.231, 5.449], [4.579, 8.614, 11.933], [2.534, 8.315, 14.045], [4.26, 0.921, 16.569], [8.339, 3.732, 8.395], [9.428, 8.197, 13.682], [3.242, 3.494, 8.582], [4.696, 9.592, 7.138], [5.389, 7.23, 6.368], [7.774, 2.646, 6.019], [4.857, 0.524, 6.437], [4.173, 8.086, 7.046], [0.224, 3.62, 9.673], [3.883, 7.493, 8.54], [3.593, 0.827, 5.454], [9.161, 3.795, 9.822], [5.532, 8.77, 13.218], [10.022, 6.3, 11.342], [1.544, 5.079, 7.407], [6.196, 0.616, 5.539], [3.072, 8.412, 12.51], [3.237, 3.591, 11.79], [10.113, 7.391, 10.167], [0.556, 6.672, 5.681], [9.228, 0.457, 9.819], [3.983, 5.416, 10.24], [10.387, 0.167, 5.806], [2.803, 8.039, 6.185], [2.924, 4.26, 7.177], [8.769, 1.248, 11.18], [10.269, 0.291, 7.417], [4.932, 2.616, 20.512], [8.451, 0.762, 20.96], [5.995, 4.38, 21.95], [2.945, 0.834, 19.251], [1.72, 6.127, 22.927], [4.939, 6.122, 20.509], [2.175, 9.292, 17.319], [1.404, 5.957, 19.157], [5.953, 4.453, 16.107], [0.628, 0.581, 13.495], [2.444, 2.641, 17.304], [8.405, 8.054, 20.863], [9.405, 0.878, 22.704], [7.725, 4.302, 17.069], [7.114, 5.795, 14.795], [5.994, 0.88, 21.957], [8.191, 2.628, 23.051], [3.05, 7.878, 22.888], [6.883, 6.133, 21.332], [4.45, 10.008, 11.131], [5.262, 3.133, 17.537], [1.72, 9.624, 22.93], [3.968, 7.849, 21.049], [6.884, 2.629, 21.332], [1.667, 2.566, 19.233], [8.189, 6.122, 23.047], [9.79, 6.022, 17.956], [3.675, 7.976, 15.148], [0.392, 7.829, 19.442], [7.856, 7.831, 16.955], [9.407, 4.378, 22.692], [5.098, 8.681, 17.406], [8.709, 2.557, 15.96], [3.046, 0.876, 22.878], [10.469, 2.62, 21.988], [7.63, 6.109, 19.388], [6.884, 9.63, 21.335], [8.403, 4.387, 20.98], [2.403, 6.147, 21.068], [8.189, 9.624, 23.057], [10.468, 6.126, 21.991], [10.468, 9.624, 22.0], [5.993, 7.88, 21.959], [0.68, 4.373, 23.764], [3.974, 4.387, 21.021], [3.982, 0.868, 21.047], [8.653, 9.56, 16.05], [8.775, 4.344, 18.916], [5.874, 10.44, 17.542], [0.311, 4.213, 19.49], [9.406, 7.878, 22.7], [8.887, 7.689, 18.796], [3.048, 4.38, 22.876], [9.77, 2.632, 17.722], [0.387, 0.87, 19.403], [2.41, 9.527, 21.035], [7.765, 0.966, 17.122], [7.116, 10.052, 19.186], [3.432, 7.51, 17.187], [4.895, 9.608, 20.511], [0.68, 0.878, 23.774], [8.839, 0.934, 18.922], [4.982, 6.117, 16.569], [1.538, 7.008, 13.966], [2.846, 4.359, 19.307], [1.719, 2.625, 22.925], [0.679, 7.873, 23.772], [9.487, 0.784, 15.09], [1.482, 9.599, 19.159], [2.014, 5.963, 17.202], [7.684, 2.611, 19.413], [2.464, 2.584, 21.089], [9.713, 4.198, 15.271], [1.983, 3.95, 10.303], [10.338, 9.271, 12.938], [3.002, 7.666, 19.16], [9.574, 9.604, 17.946], [4.572, 1.446, 12.84], [9.807, 7.836, 15.237], [6.017, 7.756, 15.28], [6.57, 9.953, 15.701], [1.777, 4.378, 13.881], [9.966, 1.544, 12.217], [2.394, 0.292, 16.054], [1.307, 4.056, 15.907], [7.986, 8.887, 14.06], [3.08, 2.696, 13.641], [7.668, 4.507, 13.106], [6.383, 0.297, 13.541], [8.864, 6.077, 16.079]]}, "structure_after_r2SCAN": {"cell_angstrom": [10.5, 10.5, 29.0], "elements": "O O Si O Si Si Si O O O O Si O O O O O O O Si O Si O Si O Si Si O O Si O Si O O O O O Si O O Si O Si Si O O Si O O O O Si Si O O O Si O Si O O O O O O O O Si O Si Si O O O O O Hf O O Hf Hf Hf O O Hf O O O O O Hf O O Hf Hf Hf Hf O O O O O Hf O Hf O O O Hf O O O O O O O Hf Hf Hf Hf Hf O Hf Hf O O O O O O Hf O O Hf O O O Hf O O Hf O O O O Mg O O O O O Dy O O O Mg Dy O Mg Dy Dy Mg", "tags": "101011100100100101101010100100100100001110111010000001001110011101100010112121111111211222211212121111211221211222221111112121111111211112211111111111111111111111", "positions_angstrom": [[3.512, 1.522, 10.082], [4.858, 1.587, 7.695], [4.803, 6.615, 9.564], [4.294, 5.002, 6.773], [3.874, 2.239, 16.544], [3.523, 0.704, 11.494], [1.949, 5.529, 12.985], [9.667, 4.363, 6.178], [8.791, 8.791, 8.321], [1.831, 9.514, 14.293], [9.619, 6.216, 7.841], [8.195, 3.984, 6.798], [5.795, 4.4, 12.042], [8.882, 0.385, 5.226], [7.023, 5.058, 6.442], [1.457, 1.608, 14.693], [2.601, 3.229, 5.962], [2.005, 0.749, 12.033], [8.198, 2.717, 10.734], [2.325, 1.642, 6.063], [6.922, 2.559, 14.434], [7.65, 1.052, 6.072], [1.057, 5.509, 11.532], [9.894, 7.629, 8.577], [9.323, 6.563, 12.654], [5.708, 5.776, 7.03], [1.197, 8.036, 6.302], [3.972, 3.088, 15.133], [0.794, 8.129, 7.899], [0.125, 5.529, 6.747], [5.28, 7.498, 10.818], [8.999, 10.402, 8.327], [2.305, 1.253, 7.666], [3.568, 5.687, 12.794], [0.942, 1.291, 5.32], [7.701, 0.554, 7.624], [5.988, 5.991, 8.618], [3.509, 1.893, 8.572], [7.351, 0.477, 11.805], [8.989, 5.022, 10.77], [4.271, 4.672, 11.707], [0.524, 9.231, 5.449], [4.516, 8.542, 11.814], [2.457, 8.122, 13.824], [4.162, 0.633, 16.334], [8.339, 3.732, 8.395], [9.363, 7.966, 13.548], [3.242, 3.494, 8.582], [4.696, 9.592, 7.138], [5.389, 7.23, 6.368], [7.774, 2.646, 6.019], [4.857, 0.524, 6.437], [4.173, 8.086, 7.046], [0.189, 3.392, 9.624], [3.883, 7.493, 8.54], [3.593, 0.827, 5.454], [9.147, 3.674, 9.797], [5.38, 8.781, 13.133], [10.046, 6.161, 11.254], [1.544, 5.079, 7.407], [6.196, 0.616, 5.539], [3.005, 8.181, 12.292], [3.173, 3.488, 11.697], [10.126, 7.33, 10.153], [0.556, 6.672, 5.681], [9.184, 0.431, 9.826], [3.967, 5.391, 10.229], [10.387, 0.167, 5.806], [2.803, 8.039, 6.185], [2.924, 4.26, 7.177], [8.617, 1.174, 11.166], [10.269, 0.291, 7.417], [4.762, 2.192, 20.219], [8.26, 0.355, 20.688], [5.809, 3.962, 21.667], [2.772, 0.43, 18.953], [1.534, 5.709, 22.644], [4.765, 5.706, 20.219], [1.994, 8.936, 17.052], [1.262, 5.569, 18.888], [5.775, 4.145, 15.847], [0.478, 0.369, 13.351], [2.303, 2.281, 17.053], [8.218, 7.643, 20.579], [9.219, 0.46, 22.422], [7.558, 3.89, 16.811], [6.997, 5.457, 14.59], [5.807, 0.462, 21.674], [8.005, 2.21, 22.768], [2.864, 7.46, 22.605], [6.697, 5.715, 21.049], [4.272, 9.874, 10.942], [5.091, 2.89, 17.345], [1.534, 9.206, 22.648], [3.786, 7.433, 20.77], [6.698, 2.211, 21.049], [1.499, 2.182, 18.965], [8.003, 5.704, 22.764], [9.626, 5.619, 17.653], [3.574, 7.728, 14.921], [0.22, 7.413, 19.188], [7.709, 7.458, 16.699], [9.221, 3.961, 22.409], [4.923, 8.327, 17.173], [8.522, 2.203, 15.746], [2.86, 0.458, 22.595], [10.282, 2.202, 21.706], [7.468, 5.705, 19.1], [6.697, 9.212, 21.052], [8.206, 3.986, 20.705], [2.242, 5.744, 20.793], [8.003, 9.206, 22.775], [10.282, 5.708, 21.708], [10.281, 9.206, 21.717], [5.807, 7.462, 21.676], [0.494, 3.955, 23.482], [3.802, 3.97, 20.749], [3.794, 0.447, 20.767], [8.514, 9.232, 15.865], [8.615, 3.967, 18.648], [5.69, 10.066, 17.351], [0.147, 3.843, 19.238], [9.219, 7.46, 22.418], [8.731, 7.286, 18.533], [2.862, 3.962, 22.594], [9.698, 2.314, 17.415], [0.219, 0.502, 19.15], [2.233, 9.123, 20.752], [7.617, 0.645, 16.911], [6.979, 9.643, 18.921], [3.265, 7.143, 16.903], [4.723, 9.194, 20.202], [0.494, 0.46, 23.491], [8.689, 0.546, 18.689], [4.821, 5.804, 16.278], [1.431, 6.845, 13.76], [2.679, 3.961, 19.034], [1.533, 2.207, 22.642], [0.493, 7.455, 23.489], [9.349, 0.44, 14.908], [1.283, 9.204, 18.88], [1.858, 5.577, 16.928], [7.547, 2.217, 19.144], [2.3, 2.168, 20.813], [9.452, 3.84, 14.897], [1.897, 3.881, 10.272], [10.202, 9.075, 12.764], [2.827, 7.268, 18.874], [9.443, 9.224, 17.75], [4.387, 1.244, 12.762], [9.779, 7.651, 15.1], [5.891, 7.479, 15.024], [6.44, 9.62, 15.539], [1.649, 4.194, 13.788], [9.772, 1.487, 12.241], [2.261, 0.033, 15.902], [1.013, 3.689, 15.744], [7.867, 8.522, 13.903], [2.898, 2.504, 13.48], [7.694, 4.143, 12.971], [6.23, 0.304, 13.54], [8.682, 5.761, 15.825]]}, "notes_on_the_results": {"known_limit": "Where our DFT code holds a lanthanide's 4f shell in the core, it uses pslibrary's PAW files with an added f projector. That projector was set by agreement with VASP, so a repeat in VASP isn't wholly independent. "}, "run_times": ["melt and quench of 2 cells with the learned potential PET-MAD, 64 runs (162 atoms): 2,444 to 7,464 s each on 4 vCPUs (AMD EPYC, Intel Xeon).", "r²SCAN relaxation in our DFT code, 128 runs (162 atoms): 111 to 1,557 s each on 16 vCPUs (AMD EPYC, Intel Xeon).", "HSE06 single point in our DFT code, 4 runs (162 atoms): 434 to 1,188 s each on 16 vCPUs (AMD EPYC, Intel Xeon)."]}